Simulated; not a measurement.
{"step": "Ir(C2H4)(Cp)* → Ir(C2H4)* + (Cp)*", "abbreviations": {"Cp": "cyclopentadienyl, C5H5"}, "face": "IrAl(110)", "about": "Part of a network of reactions for the thermal atomic layer deposition of IrAl on itself. The slab was cut from the crystal at rev-vdW-DF2's lattice (a = 3.006 Å), and is 6.5 Å thick, with its lowest 50% of atoms held and Al and Ir outermost. In rev-vdW-DF2 it had the lowest surface energy, by only 1 to 3%, of 8 endings of 5 low-index faces that aren't polar, each in its smallest cell, at chemical potentials midway between those of the film's equilibria with its two neighbouring solids. In rev-vdW-DF2's tests of this slab with Cl, CO and an adatom, a finer k-mesh than the energies' moved an energy of adsorption by up to 0.04 eV (2.2%), a wider cell (where the site was the same) by 0.02 eV (1.0%), and more held layers by 0.08 eV (4.1%), where the percentages are of those energies' mean size.", "method": "Plane-wave PAW DFT in our DFT code. rev-vdW-DF2 made the structures and vibrations, from starts that learned potentials proposed, and r²SCAN+rVV10, optB88-vdW and RPBE are single points on those structures. optB88-vdW is close kin to rev-vdW-DF2, so their agreement shows little, and RPBE has no dispersion, so it binds large fragments too weakly. A star marks what is adsorbed. Each fragment is alone in its cell on a clean face, where a film that grows is crowded and rough. Energies are electronic, with no zero-point energy unless they say so. The slab is Al32Ir32, with its lowest 32 atoms held, in a cell of 1.02 nm² by 25 Å, with a dipole correction. Its k-mesh is 2×2 shifted for structures and 3×3 for energies, which are extrapolated from a Gaussian smearing of 0.2 eV. Each energy had a search for lower electronic states. rev-vdW-DF2's also tested for a magnet, and the other methods have spin only where it found one. Wavenumbers are with the slab held still, so by the reduced mass the stretch of a bond to one of its atoms is too low, by up to about half where that atom is much the lighter. Reactants and products are each at their lowest found, and apart, from runs that aren't among those timed here. Atoms count as bonded within 1.22 times the sum of their covalent radii plus 0.1 Å, and hollows of different stacking aren't told apart.", "search": "The learned potential PET-MAD began 64 scans, and refined the lowest, which it also tried at 24 other places. Another learned potential climbed from 32 copies of the lowest tops. DFT tried 1 of the lowest paths, and a lower one may exist. Moves between sites and conformers are taken to be faster than the step. One calculator jumped between all these structures, which is the likely cause of any warning on its trajectory's energy.", "known_errors": ["Against 15 barriers of small molecules on Ru, Rh, Ir and NiAl, derived from measurements (three are those of functionals that match molecular beams, one of them RPBE), the mean absolute error was 0.41 eV (46% of the mean size) in rev-vdW-DF2, 0.50 (55%) in r²SCAN+rVV10, 0.35 (39%) in optB88-vdW and 0.16 (18%) in RPBE. On average rev-vdW-DF2 put the 7 from the gas 0.56 eV (77%) too low, the 5 splittings on the surface 0.29 eV (31%) too low and the 3 recombinations 0.28 eV (22%) too high. In rev-vdW-DF2, 29 differences between them of over 0.2 eV (0.87 on average) were 58% off, and 86% had the right sign. So rev-vdW-DF2 missed our pass mark (0.2 eV and 25%, with differences under 50% off and 85% right in sign). RPBE met it. Trends between faces are barely tested. No measured case had a halogen, a precursor or a large ligand, or was on Mo or a silicide.", "In all 26 whole reactions that were checked against tabulated enthalpies (of metal halides, carbonyls and RuO₄), all four methods put the way from the gaseous precursor to the film too far uphill, by a mean 1.6 to 1.9 eV a molecule (47% to 57% of the mean size). Their spread doesn't show this error, and how it's shared among the steps is unknown.", "A random 162 steps were searched again on PET-MAD alone, about three times as hard and from another seed. In rev-vdW-DF2 its top was over 0.1 eV lower (about 14% of a typical barrier) in 24, and that much higher in 11. Only 10 of the lower ones were converged saddles that lead to the products, and those were at most 0.5 eV lower.", "As a test of the program alone, VASP made r²SCAN+rVV10 single points on the same structures for 1099 steps of smaller fragments without spin. Its barriers differed from our DFT code's by a mean 0.004 eV (0.6% of their mean size), and by at most 0.03."], "outcome": "The top is a saddle that was converged on DFT's forces, with a negative curvature along its mode. DFT relaxations from its two sides gave the structures before and after it. Those could stop at 0.05 eV/Å, so either may be a shelf and no true minimum.", "top_above_the_reactants_eV": {"rev-vdW-DF2": 0.76, "r²SCAN+rVV10": 0.81, "optB88-vdW": 0.77, "RPBE": 0.62, "range": "0.19 eV, 26% of their mean size (0.05 eV without RPBE)"}, "reaction_energy_eV": {"rev-vdW-DF2": 0.2, "r²SCAN+rVV10": 0.31, "optB88-vdW": 0.14, "RPBE": -0.15, "range": "0.46 eV, 230% of their mean size (0.17 eV without RPBE)", "signs": "differ, but only by RPBE's"}, "rates": {"about": "By transition-state theory, at kT/h over the highest in free energy of the top and the two sides, with no tunnelling, diffusion or count of equivalent paths. Where two fragments meet, a constant is per site, and is to be multiplied by both coverages. The adsorbate's atoms vibrate harmonically on a rigid slab, with imaginary modes and those under 50 cm⁻¹ raised to that, which understates the entropy of what is loosely bound.", "°C": [200, 300, 400], "forward": {"rev-vdW-DF2_zero_point_change_to_the_top_eV": -0.04, "rev-vdW-DF2_prefactor_over_the_top_at_300_°C_per_s": "6.1e+12", "log10_rate_constant_per_s": {"rev-vdW-DF2": [5.2, 6.5, 7.5], "r²SCAN+rVV10": [4.5, 6.0, 7.0], "optB88-vdW": [5.0, 6.4, 7.4], "RPBE": [6.6, 7.7, 8.5], "range": [2.1, 1.7, 1.5], "range_without_RPBE": [0.7, 0.5, 0.5]}}, "backward": {"rev-vdW-DF2_zero_point_change_to_the_top_eV": -0.03, "rev-vdW-DF2_prefactor_over_the_top_at_300_°C_per_s": "4.3e+11", "log10_rate_constant_per_s": {"rev-vdW-DF2": [6.0, 7.0, 7.7], "r²SCAN+rVV10": [6.6, 7.4, 8.1], "optB88-vdW": [5.2, 6.3, 7.1], "RPBE": [3.8, 5.2, 6.1], "range": [2.8, 2.2, 2.0], "range_without_RPBE": [1.4, 1.1, 1.0]}}}, "in_rev-vdW-DF2": {"apart": {"Ir(C2H4)(Cp)*": "Ir to 2 Al and 2 Ir; C to 1 Ir (×2); C to 1 Al and 1 Ir", "Ir(C2H4)*": "Ir to 1 Al and 2 Ir", "(Cp)*": "C to 1 Ir (×3); C to 1 Al"}, "along_the_path": {"before": {"eV_against_the_top_on_the_structures_mesh": -0.57, "parting_Ir1–C8_Å": 2.08, "bonded": "Ir to 1 Al and 2 Ir; C to 1 Ir (×4)"}, "top": {"eV_against_the_top_on_the_structures_mesh": 0.0, "parting_Ir1–C8_Å": 2.63, "bonded": "Ir to 2 Al and 2 Ir; C to 1 Al; C to 1 Ir (×4)"}, "after": {"eV_against_the_top_on_the_structures_mesh": -0.11, "parting_Ir1–C8_Å": 3.23, "bonded": "Ir to 2 Al and 2 Ir; C to 1 Al; C to 1 Ir (×4)"}}, "at_the_top": {"bonds_to_the_slab_Å": {"Ir1–Al(s)": [2.54, 2.81], "Ir1–Ir(s)": [2.58, 2.6], "C8–Al(s)": [2.1], "C10–Ir(s)": [2.24], "C12–Ir(s)": [2.22], "C14–Ir(s)": [2.22], "C16–Ir(s)": [2.24]}, "own_bonds_Å": {"Ir1–C2": 2.09, "Ir1–C5": 2.11, "C2–C5": 1.44, "C8–C10": 1.51, "C10–C12": 1.45, "C12–C14": 1.5, "C8–C16": 1.51, "C14–C16": 1.45}, "bader_charge_e": -1.29, "bader_charges_e": {"Ir1": -0.27, "C2": -0.15, "C5": -0.14, "C8": -0.48, "C10": -0.13, "C12": -0.14, "C14": -0.14, "C16": -0.13}, "work_function_eV": {"clean": 5.22, "with_it": 4.16}, "d_band_centre_of_the_bonded_atoms_when_clean_eV": -1.69, "largest_move_of_a_slab_atom_Å": 0.28, "wavenumbers_cm-1": "24i 47 82 106 128 130 153 166 212 310 375 394 449 496 520 582 678 736 736 776 790 829 841 852 903 913 915 922 952 964 987 1021 1027 1140 1155 1178 1209 1250 1294 1324 1396 1438 2936 2977 2983 3041 3053 3058 3062 3066 3070", "structure_Å": "Ir1 0.00 0.00 1.82; C2 -0.38 0.21 3.87; H3 0.40 0.77 4.38; H4 -0.64 -0.75 4.34; C5 -1.39 0.92 3.12; H6 -2.41 0.52 3.06; H7 -1.37 2.02 3.10; C8 2.14 -1.50 2.10; H9 1.70 -1.18 3.06; C10 3.58 -1.05 1.95; H11 3.90 -0.12 2.41; C12 4.45 -2.21 1.93; H13 5.42 -2.23 2.43; C14 3.58 -3.44 1.93; H15 3.92 -4.35 2.43; C16 2.20 -3.00 1.95; H17 1.42 -3.61 2.41; Al(s) -1.63 1.17 0.28; Al(s) 1.78 -1.24 0.05; Ir(s) 1.04 1.22 -0.23; Ir(s) -0.78 -1.37 -0.22; Ir(s) 4.41 -1.32 -0.11; Ir(s) 2.73 -3.70 -0.11"}}, "run_times": ["a search for a fragment's poses with the learned potential PET-MAD (81 atoms): 796 s on 16 vCPUs (Intel Xeon).", "a search for a step's saddles with the learned potential PET-MAD (81 atoms): 2,446 s on 16 vCPUs (AMD EPYC).", "rev-vdW-DF2 search for a saddle and its ends in our DFT code, with the learned potential PET-MAD choosing the steps (81 atoms): 568 s on 16 vCPUs (Intel Xeon).", "rev-vdW-DF2 relaxation of a slab in our DFT code (64 atoms): 18 s on 16 vCPUs (AMD EPYC).", "rev-vdW-DF2 single point on a slab in our DFT code, with a search for lower electronic states, 3 runs (64 to 81 atoms): 13 to 174 s each on 16 vCPUs (AMD EPYC).", "r²SCAN+rVV10 single point on a slab in our DFT code, with a search for lower electronic states, 2 runs (64 to 81 atoms): 79 to 189 s each on 16 vCPUs (AMD EPYC).", "optB88-vdW single point on a slab in our DFT code, with a search for lower electronic states, 2 runs (64 to 81 atoms): 30 to 116 s each on 16 vCPUs (AMD EPYC, Intel Xeon).", "RPBE single point on a slab in our DFT code, with a search for lower electronic states, 2 runs (64 to 81 atoms): 19 to 40 s each on 16 vCPUs (AMD EPYC, Intel Xeon).", "searches for saddles and their ends with a learned potential, and not DFT (81 atoms): 26 s on one shared H100.", "rev-vdW-DF2 force constants of an adsorbate by finite differences in our DFT code, 3 runs (81 atoms): 393 to 820 s each on 16 vCPUs (AMD EPYC, Intel Xeon)."]}